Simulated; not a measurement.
{"formula": "Co3B", "space_group": "Pnma", "property": "electric field gradients and quadrupole couplings", "method": {"name": "r²SCAN", "program": "dft", "known_error": "In our tests on 74 crystals, none a known magnet or with a U, 83 quadrupole couplings lay typically 10% from the measured ones, but small ones can be far off, and in four salts with nearly degenerate d orbitals Fe's Mössbauer splittings were mostly 1.6 to 3 times too large."}, "notes": ["The gradients are for atoms at rest. Vzz is the tensor's principal value of largest size. A coupling is the size of eQVzz/h, for the isotope's tabulated quadrupole moment Q (Stone, IAEA, INDC(NDS)-0833, 2021). A site's number counts its element's sites in the structure's order.", "The gradients are those of the magnetic state, whose order, uneven filling of the orbitals or slight distortion can give a site a gradient or an asymmetry that the structure's symmetry forbids. Where it makes a site's atoms differ, the largest is given. An NQR line leaves out the hyperfine field of that order, which would split it.", "The remaining notes are on the crystal's structure and ground state.", "r²SCAN puts the magnetic metals Cr, Fe and Co too low in energy beside many of their compounds, so one that has been made can seem unstable, most of all where that element is among its competing phases.", "r²SCAN can give a metal moments that are too large, or that the real one lacks, and can choose the wrong order."], "caution": "Some of these results are doubtful; see the notes after them.", "values": {"sites": {"Co1": {"Vzz_1e21_V_per_m2": -4.67, "asymmetry": 0.55, "isotope": "59Co", "quadrupole_coupling_size_MHz": 47.4, "highest_NQR_line_MHz": 9.83}, "Co2": {"Vzz_1e21_V_per_m2": -3.3, "asymmetry": 0.79, "isotope": "59Co", "quadrupole_coupling_size_MHz": 33.5, "highest_NQR_line_MHz": 6.7}, "B": {"Vzz_1e21_V_per_m2": -0.31, "asymmetry": 0.57, "Vzz_axis": "at 42° to its shortest bond (to Co)", "isotope": "11B", "quadrupole_coupling_size_MHz": 0.302, "highest_NQR_line_MHz": 0.159}}}, "structure": {"cell": {"a": 5.11, "b": 6.571, "c": 4.403}, "sites": [["Co", "4c", 0.0228, 0.25, 0.1344], ["Co", "8d", 0.1838, 0.0594, 0.6507], ["B", "4c", 0.3801, 0.25, 0.9392]], "relaxed_in": "r²SCAN", "starting_structure": "a measured one from the Crystallography Open Database"}, "ground_state": {"method": "r²SCAN", "program": "dft", "energy_above_hull_meV_per_atom": 36, "magnetic_order": "ferromagnetic"}, "notes_on_the_results": {"notes": ["By Löwdin's projections, B's p orbital along the axis of Vzz holds 0.99 electrons, and the two across it 0.99 each on average. These counts move charge from anions to cations, so they compare only between sites with like neighbours, and to about 0.03 electron. So small an imbalance says little about the gradient.", "At Co1 and Co2, a coarser mesh of k-points may change the gradient by up to a quarter, or by 0.04 × 10²¹ V/m² where it is small."]}, "run_times": {"this_property": ["r²SCAN single point with electric field gradients, 2 runs (16 atoms, spin-polarised): 60 s (560 k-points) and 93 s (1,260 k-points) on 16 vCPUs (AMD EPYC).", "r²SCAN single point (16 atoms, 560 k-points, spin-polarised): 51 s on 16 vCPUs (AMD EPYC).", "Together these used 54 vCPU-minutes."]}}